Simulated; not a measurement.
{"formula": "La2CoMnO6", "space_group": "R-3", "property": "band gap and magnetic moments under pressure", "method": {"name": "r²SCAN+U (U = 2.3 eV on Co and 1.7 eV on Mn), from cells of slightly less and more volume with the shape and atoms relaxed, at 0 K", "program": "dft", "known_error": "In our tests of r²SCAN on nine mostly stiff crystals without moments, the gap's dE/d ln V was on average 1.0 eV from the measured one and its dE/dP 7 meV per GPa, though a soft crystal's error per GPa can be many times that, and those tests say nothing of a magnet's slopes."}, "notes": ["The remaining notes are on the crystal's structure and ground state.", "In our tests on oxides, the gap in r²SCAN with a U missed measured ones by 0.5 eV on average, and was about as often too wide as too narrow.", "r²SCAN+U can choose the wrong magnetic order, or give one to a crystal that really has none."], "caution": "Some of these results are doubtful; see the notes after them.", "values": {"gap_slope_with_pressure_meV_per_GPa": 2.2, "gap_slope_with_log_volume_eV": -0.38, "least_direct_gap_slope_with_log_volume_eV": -0.7, "log_moment_slope_with_log_volume": 0.21, "hydrostatic_bulk_modulus_GPa": 174}, "structure": {"cell": {"a": 5.541, "c": 13.311}, "sites": [["La", "6c", 0, 0, 0.2511], ["Co", "3a", 0, 0, 0], ["Mn", "3b", 0, 0, 0.5], ["O", "18f", 0.0142, 0.444, 0.2481]], "relaxed_in": "r²SCAN+U (U = 2.3 eV on Co and 1.7 eV on Mn)", "starting_structure": "a calculated one from the Open Quantum Materials Database"}, "ground_state": {"method": "r²SCAN+U", "program": "dft", "energy_above_hull_meV_per_atom": 0, "band_gap_eV": 1.6, "magnetic_order": "ferromagnetic"}, "notes_on_the_results": {"notes": ["With 2% less and more volume (steps of 0.02 in ln V), and the shape and atoms relaxed, in the same magnetic order, the pressure changes by +3.65 and −3.33 GPa, which is a bulk modulus of 174 GPa. Each 1% of volume changes a by 0.33% and c by 0.34%.", "The r²SCAN+U gap changes by +6 meV when squeezed and by −9 meV when stretched, so dE/d ln V is −0.38 eV and dE/dP is 2.2 meV per GPa.", "The least direct gap changes by +12 meV when squeezed and by −16 meV when stretched, so its dE/d ln V is −0.70 eV and its dE/dP is 4.0 meV per GPa.", "The integral of the spin density's size, which is 0.64 μB per atom, changes by −0.40% when squeezed and by +0.44% when stretched, so d ln m/d ln V is 0.21. The net moment doesn't change.", "Its elastic constants didn't settle whether the structure is mechanically stable, and these results are for it with its symmetry kept.", "A slope of under 1 eV in the volume is within the method's error, so even its sign is unsure."]}, "run_times": {"this_property": ["r²SCAN+U relaxation in a fixed cell, 5 runs (10 atoms, 7×7×7 k-mesh, spin-polarised): from 9 s (1 step) to 21 s (4 steps) on 16 vCPUs (AMD EPYC), summing to 68 s.", "r²SCAN+U single point with band energies, 3 runs (10 atoms, 7×7×7 k-mesh, bands at 49 k-points, spin-polarised): 9 to 12 s each on 16 vCPUs (AMD EPYC), summing to 33 s.", "Together these used 27 vCPU-minutes."]}}